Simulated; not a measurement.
{"formula": "Co2Zn", "space_group": "C2/m", "property": "Bader charges", "method": {"name": "r²SCAN, with Bader's analysis of the density", "program": "our DFT code", "known_error": "In our tests on over 100 crystals, our DFT code's and VASP's mean charges of an element differed by 0.01 e in the median, and by about 0.3 e at most, in perchlorates, where our DFT code's match a calculation with all the electrons."}, "notes": ["A Bader charge is not an oxidation state: in a salt it's usually smaller, and in an alloy it also counts how the atoms share the space.", "Our own script averages the atoms' charges, and gives any maximum of the density on a bond between two like atoms of a non-metal or metalloid to those atoms.", "Electrons between the atoms, as in an electride, count as an atom's unless the density has a maximum there.", "The remaining notes are on the crystal's structure and ground state.", "r²SCAN puts the magnetic metals Cr, Fe and Co too low in energy beside many of their compounds, so one that has been made can seem unstable, most of all where that element is among its competing phases.", "r²SCAN can give a metal moments that are too large, or that the real one lacks, and can choose the wrong order."], "caution": "The crystal's structure or ground state is in some doubt; see the notes after the results.", "values": {"mean_charges_e": {"Co": -0.04, "Zn": 0.08}, "mean_basin_volumes_Å3": {"Co": 11.4, "Zn": 11.6}}, "structure": {"cell": {"a": 9.33, "b": 2.54, "c": 6.025, "beta": 105.44}, "sites": [["Co", "4i", 0.026, 0, 0.2918], ["Co", "4i", 0.3663, 0, 0.9734], ["Zn", "4i", 0.309, 0, 0.3594]], "relaxed_in": "r²SCAN", "starting_structure": "a calculated one from the Alexandria database"}, "ground_state": {"method": "r²SCAN", "program": "our DFT code", "energy_above_hull_meV_per_atom": 83, "magnetic_order": "ferromagnetic"}, "notes_on_the_results": {"notes": ["The remaining notes are on the crystal's structure and ground state.", "Another structure of this formula, one from Alexandria in space group I4/mmm, lies 33 meV per atom below the crystal."]}, "run_times": {"this_property": ["Our DFT code, r²SCAN single point with Bader charges (6 atoms, 1,440 k-points, spin-polarised): 61 s on 16 vCPUs (Intel Xeon)."]}}